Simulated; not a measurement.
{"formula": "V3AlC2", "space_group": "P6_3/mmc", "property": "surface energy and work function", "of": {"face": "(1 0 -1 0)", "termination": "0.5 Al (out of VAl), with V (out of VC) at 0.84 Å, C (out of VC) at 1.68 Å, VAl0.5 (out of VAl) at 2.52 Å and VC at 3.36 Å beneath it as cut"}, "method": {"name": "r²SCAN on a slab", "program": "dft", "known_error": "In our r²SCAN tests, work functions were 0.2 eV too low on average and up to 0.7 (37 faces of 16 crystals), and five elements' mean surface energies within 21% of measurement; compounds' are untested."}, "notes": ["The surface stress is rough: in our test on one face of a metal, it went from 0.8 to 1.9 N/m with the mesh and the thickness.", "The cut isn't flat, but goes round some atoms.", "The cut breaks 38.5 V–V (2.85 to 2.91 Å), 15.4 V–C (1.99 to 2.08 Å), 7.7 Al–Al (2.91 Å) and 7.7 V–Al (2.74 Å) bonds per nm², for the two new faces together.", "The slab is bare and stoichiometric. A learned potential (PET-OMat) chose its cut and starting positions, from which r²SCAN relaxed it. A reconstruction may have been missed, and no other thickness was tried."], "values": {"surface_energy_J_per_m2": 2.2, "work_function_eV": 4.26, "tensile_surface_stress_averaged_over_directions_N_per_m": 1.8, "outer_atoms_move_out_from_slab_middle_A": {"Al": -0.18}}, "structure": {"cell": {"a": 2.905, "c": 17.859}, "sites": [["V", "2a", 0, 0, 0], ["V", "4f", "1/3", "2/3", 0.129], ["Al", "2b", 0, 0, 0.25], ["C", "4f", "1/3", "2/3", 0.5692]], "relaxed_in": "r²SCAN", "starting_structure": "a calculated one from the Open Quantum Materials Database", "slab": {"atoms": 60, "thickness_A": 12.6, "surface_cell": {"a": 2.91, "b": 17.86, "gamma": 90.0}}}, "ground_state": {"method": "r²SCAN", "program": "dft", "energy_above_hull_meV_per_atom": 4, "magnetic_order": "none"}, "run_times": {"this_property": ["The learned potential PET-OMat, first guess at the structure, which DFT may not use (12 atoms): 8 s on 4 vCPUs (Intel Xeon).", "The learned potential PET-OMat, screening and relaxations of candidate slabs, 4 runs: from 36 s (at most 112 atoms, 1 face) to 3.3 min (at most 112 atoms, 13 faces) on 16 vCPUs, summing to 5.7 min.", "r²SCAN relaxation in a fixed cell, 2 runs (60 atoms, cell with vacuum, 5 steps): 48 s (39 k-points) and 1.8 min (26 k-points) on 16 vCPUs (AMD EPYC).", "r²SCAN relaxation in a fixed cell (12 atoms, 169 k-points, cell with vacuum, 5 steps): 18 s on 4 vCPUs (Intel Xeon 6975P-C).", "r²SCAN single point, 3 runs: from 31 s (12 atoms, 1,976 k-points) to 1.9 min (60 atoms, 57 k-points, cell with vacuum) on 16 vCPUs (AMD EPYC), summing to 3.4 min.", "r²SCAN single point, 3 runs (12 atoms): from 13 s (1,444 k-points) to 63 s (1,539 k-points) on 4 vCPUs, summing to 91 s.", "Together these used 3.3 vCPU-hours.", "These runs were for 3 cuts of its faces together."]}}